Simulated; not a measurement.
{"formula": "Ba2ZnSi", "space_group": "P2_1/m", "property": "Bader charges", "method": {"name": "r²SCAN, with Bader's analysis of the density", "program": "our DFT code", "known_error": "In our tests on over 100 crystals, our DFT code's and VASP's mean charges of an element differed by 0.01 e in the median, and by about 0.3 e at most, in perchlorates, where our DFT code's match a calculation with all the electrons."}, "notes": ["A Bader charge is not an oxidation state: in a salt it's usually smaller, and in an alloy it also counts how the atoms share the space.", "Our own script averages the atoms' charges, and gives any maximum of the density on a bond between two like atoms of a non-metal or metalloid to those atoms.", "Electrons between the atoms, as in an electride, count as an atom's unless the density has a maximum there."], "structure": {"cell": {"a": 6.979, "b": 4.45, "c": 9.382, "beta": 110.03}, "sites": [["Ba", "2e", 0.2098, 0.25, 0.4217], ["Ba", "2e", 0.2255, 0.25, 0.935], ["Zn", "2e", 0.5894, 0.25, 0.7691], ["Si", "2e", 0.6221, 0.25, 0.2837]], "relaxed_in": "r²SCAN", "starting_structure": "a calculated one from the Alexandria database"}, "values": {"mean_charges_e": {"Ba": 1.12, "Zn": -0.7, "Si": -1.54}, "mean_basin_volumes_Å3": {"Ba": 33.3, "Zn": 31.2, "Si": 39.1}}, "ground_state": {"method": "r²SCAN", "program": "our DFT code", "energy_above_hull_meV_per_atom": 60, "magnetic_order": "none"}, "run_times": {"this_property": ["Our DFT code, r²SCAN single point with Bader charges (8 atoms, 324 k-points): 11 s on 16 vCPUs (AMD EPYC)."]}}